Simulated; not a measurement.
{"fragment": "SiClOH", "formula": "SiHOCl", "face": "tetragonal MoSi₂(112)", "about": "Part of a network of reactions for the thermal atomic layer deposition of MoSi2 on itself. The slab was cut from the crystal at rev-vdW-DF2's lattice (a = 3.215, c = 7.867 Å), and is 8.3 Å thick, with its lowest 57% of atoms held and Si outermost. In rev-vdW-DF2 it had the lowest surface energy of 19 endings of 9 low-index faces that aren't polar, each in its smallest cell, at chemical potentials midway between those of the film's equilibria with its two neighbouring solids. In rev-vdW-DF2's tests of this slab with Cl, CO and an adatom, a finer k-mesh than the energies' moved an energy of adsorption by up to 0.02 eV (1.8%), a wider cell (where the site was the same) by 0.03 eV (2.3%), and more held layers by 0.09 eV (7.4%), where the percentages are of those energies' mean size. Its outer atoms shift off their symmetric places, in patterns that lie within 0.02 eV a cell of one another. The film is taken to be this form of the crystal, though it may grow in another, or be amorphous.", "method": "Plane-wave PAW DFT. rev-vdW-DF2 made the structures and vibrations, from starts that learned potentials proposed, and r²SCAN+rVV10, optB88-vdW and RPBE are single points on those structures. optB88-vdW is close kin to rev-vdW-DF2, so their agreement shows little, and RPBE has no dispersion, so it binds large fragments too weakly. A star marks what is adsorbed. Each fragment is alone in its cell on a clean face, where a film that grows is crowded and rough. Energies are electronic, with no zero-point energy unless they say so. The slab is Mo24Si60, with its lowest 48 atoms held, in a cell of 1.24 nm² by 25 Å, with a dipole correction. Its k-mesh is 2×2 shifted for structures and 3×3 for energies, which are extrapolated from a Gaussian smearing of 0.2 eV. Each energy had a search for lower electronic states. rev-vdW-DF2's also tested for a magnet, and the other methods have spin only where it found one. Free molecules and solids were relaxed in rev-vdW-DF2 too, in cells and meshes of their own, and each method has one cutoff for them and the slab. Atoms count as bonded within 1.22 times the sum of their covalent radii plus 0.1 Å, and hollows of different stacking aren't told apart. Wavenumbers are with the slab held still, so by the reduced mass the stretch of a bond to one of its atoms is too low, by up to about half where that atom is much the lighter.", "search": "The learned potential PET-MAD relaxed 112 starts, which were made by docking it at random sites. It then tried 64 changes to the lowest. Another learned potential relaxed 144 more starts. DFT relaxed 5 of the proposed structures.", "known_errors": ["Against 9 binding energies of H, O and small molecules on Ru, Rh and Ir, derived from measurements, the mean absolute error was 0.33 eV (29% of the mean size) in rev-vdW-DF2, 0.49 (43%) in r²SCAN+rVV10, 0.33 (29%) in optB88-vdW and 0.29 (25%) in RPBE. In rev-vdW-DF2, all of them were too strong. RPBE's error is mostly that of NH₃ and two alkanes, which it binds too weakly or not at all. In rev-vdW-DF2, 7 differences between them of over 0.2 eV (0.61 on average) were 25% off, and 100% had the right sign. So rev-vdW-DF2 missed our pass mark (0.2 eV and 25%, with differences under 50% off and 85% right in sign). Trends between faces are barely tested. No measured case had a halogen, a precursor or a large ligand, or was on Mo or a compound.", "A random 75 early fragments were searched again, about three times as hard and from another seed. In rev-vdW-DF2 that found a state over 0.1 eV lower (3% of a mean formation energy) in 6 of them, by at most 0.8 eV. The larger ones among them had had about 50 to 65 starts on PET-MAD, where later ones have 112."], "first_starts_that_became_something_else_on_PET-MAD": {"OH* + SiCl*": 10, "SiOH* + Cl*": 8, "OH* + Cl* + Si*": 1}, "formation_energy_eV": {"reaction": "H2O(g) + SiH4(g) + HCl(g) → SiClOH* + 3 H2(g)", "rev-vdW-DF2": -2.27, "r²SCAN+rVV10": -2.38, "optB88-vdW": -2.31, "RPBE": -1.45, "range": "0.93 eV, 44% of their mean size (0.11 eV without RPBE)", "signs": "agree"}, "in_rev-vdW-DF2": {"bonded": "Si to 1 Mo and 1 Si", "bonds_to_the_slab_Å": {"Si3–Si(s)": [2.3], "Si3–Mo(s)": [2.51]}, "own_bonds_Å": {"O1–H2": 0.97, "O1–Si3": 1.66, "Si3–Cl4": 2.11}, "bader_charge_e": -0.02, "bader_charges_e": {"O1": -1.38, "H2": 0.57, "Si3": 1.54, "Cl4": -0.76}, "work_function_eV": {"clean": 4.58, "with_it": 4.5}, "d_band_centre_of_the_bonded_atoms_when_clean_eV": -0.28, "largest_move_of_a_slab_atom_Å": 0.29, "wavenumbers_cm-1": "35 72 119 127 184 252 287 320 479 795 873 3697", "poses_and_their_eV_above_it_on_the_structures_mesh": [["Si to 1 Mo and 1 Si", 0.0], ["Si to 2 Si", 0.09], ["O to 1 Si; Si to 1 Mo and 3 Si", 0.24]], "structure_Å": "O1 0.00 0.00 2.23; H2 -0.12 -0.19 3.18; Si3 0.86 -1.11 1.35; Cl4 2.27 -1.92 2.70; Mo(s) 1.29 -0.80 -1.10; Si(s) -0.27 -2.73 0.19"}, "run_times": ["a search for a fragment's poses with the learned potential PET-MAD (88 atoms): 759 s on 16 vCPUs (AMD EPYC).", "relaxations with a learned potential, and not DFT (88 atoms): 9 s on one shared H100.", "rev-vdW-DF2 relaxation of a slab, 6 runs (84 to 88 atoms): 23 to 195 s each on 16 vCPUs (AMD EPYC).", "rev-vdW-DF2 single point on a slab, with a search for lower electronic states, 3 runs (84 to 88 atoms): 16 to 306 s each on 16 vCPUs (AMD EPYC).", "r²SCAN+rVV10 single point on a slab, with a search for lower electronic states, 2 runs (84 to 88 atoms): 92 to 146 s each on 16 vCPUs (AMD EPYC).", "optB88-vdW single point on a slab, with a search for lower electronic states, 2 runs (84 to 88 atoms): 29 to 56 s each on 16 vCPUs (AMD EPYC).", "RPBE single point on a slab, with a search for lower electronic states, 2 runs (84 to 88 atoms): 41 to 51 s each on 16 vCPUs (AMD EPYC).", "rev-vdW-DF2 force constants of an adsorbate by finite differences in the DFT code (88 atoms): 350 s on 16 vCPUs (AMD EPYC)."]}